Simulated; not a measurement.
{"formula": "InGeF3", "space_group": "Cm", "property": "band gap", "method": {"name": "HSE06, without phonons or spin–orbit coupling, but for the values that name the coupling", "program": "dft", "known_error": "In our tests on 31 oxides and halides of Zn, Cd, Ga, In, Ge, Sn or Sb, HSE06's gap was nearly always narrower than the measured one, by 0.55 eV on average."}, "notes": ["Coordinates of k are in the reciprocal axes of the conventional cell."], "caution": "The crystal's structure or ground state is in some doubt; see the notes after the results.", "structure": {"cell": {"a": 5.735, "b": 7.451, "c": 4.587, "beta": 92.64}, "sites": [["In", "2a", 0, 0, 0], ["Ge", "2a", 0.4954, 0, 0.4392], ["F", "2a", 0.3946, 0, 0.8208], ["F", "4b", 0.2646, 0.1698, 0.3346]], "relaxed_in": "r²SCAN+rVV10", "starting_structure": "a calculated one from the Alexandria database"}, "values": {"band_gap_eV": 3.17, "gap_type": "direct", "valence_top_at": "zone-boundary point k = (0, 1, 0)", "conduction_bottom_at": "zone-boundary point k = (0, 1, 0)", "least_direct_gap_eV": 3.17, "band_gap_with_spin_orbit_eV": 3.15}, "ground_state": {"method": "r²SCAN+rVV10", "program": "dft", "energy_above_hull_meV_per_atom": 231, "band_gap_eV": 2.53, "magnetic_order": "none"}, "notes_on_the_results": {"notes": ["The gap with spin–orbit coupling is HSE06's, less the 0.02 eV that the coupling takes from the gap in r²SCAN on this structure.", "The remaining notes are on the crystal's structure and ground state.", "Another structure of this formula, one built by analogy in space group P2_1/m, lies 24 meV per atom below the crystal."]}, "run_times": {"this_property": ["HSE06 single point with band energies (5 atoms, 90 k-points, bands at 2 k-points): 9 s on 16 vCPUs (AMD EPYC).", "r²SCAN single point, 2 runs (5 atoms): 6 s (96 k-points) and 11 s (392 k-points) on 4 vCPUs (AMD EPYC).", "r²SCAN single point with band energies, 3 runs (5 atoms, 96 k-points): from 5 s (bands at 11 k-points) to 12 s (bands at 201 k-points) on 4 vCPUs (AMD EPYC), summing to 23 s.", "r²SCAN+SOC single point with band energies (5 atoms, 96 k-points, with a search for the band edges over many further k-points): 8 s on 16 vCPUs (AMD EPYC).", "Together these used 7.2 vCPU-minutes.", "Of these, the runs added for a study of the band edges with spin–orbit coupling (methods run: r²SCAN, r²SCAN+SOC) used 4.8 vCPU-minutes.", "A calculation may also rest on runs that weren't added for it."]}}